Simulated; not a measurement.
{"material": "amorphous Sc₂₈Al₂₅Hf₂₅Sr₂₂ oxynitride with 25% N", "family": "amorphous high-κ oxides", "design": {"base": "Hf", "second": "Sr", "second_percent": 22, "third": "Al", "third_percent": 25, "fourth": "Sc", "fourth_percent": 28, "nitrogen": 25}, "nominal_atomic_percent": {"Al": 10.65, "Hf": 10.65, "N": 14.35, "O": 43.04, "Sc": 11.93, "Sr": 9.37}, "method": "One cell of this glass, which learned potentials quenched from the melt and DFT then relaxed. One cell's values scatter about the glass's. Springs kept the hot anions from pairing. So fast a quench leaves more disorder than a real glass has, and the composition may really crystallise or unmix. VASP then calculated the cells in r²SCAN+rVV10 at one k-point, without spin. A cell counts as relaxed if no force is over 0.15 eV/Å. A learned potential proposes how the ions follow a strain or a field, and directions in which it slides are pinned. That can leave one cell's modulus a fifth too high. The moduli are Voigt's averages, an upper bound. Neighbours are counted within 1.32 times the cation's usual distance to its three nearest anions, and their means are over the cations. The mean bond length averages each kind of bond's median. The formation energy is from the elements' crystals and molecules, whose runs had their own cutoff and k-meshes, with no correction. The electrons' responses are plain r²SCAN's. The spectrum is of independent electrons on a finer mesh, with the empty bands raised by HSE06's shift. Tauc's line is fitted where α is 30,000 to 200,000 per cm, and no gap is given where it ends well below the cells' lowest transitions. The index is at 633 nm, from ε∞ in a finite field, with that spectrum's dispersion.", "check_against_measurements": {"summary": "Against measurements on dense films and bulk glasses of oxides and oxynitrides, this method's mean error, and its root-mean-square error in a change, were: density 1% low and 5% (45 cases); Young's modulus 18% low and 21% (29 cases); index 1% high and 3% (34 cases); dielectric constant κ 3% low and 37% (76 cases); Tauc gap 13% low and 23% (31 cases, and 1 with no value). Over amorphous materials of all sorts, they were 1% high and 2% for 50 bond lengths, and 1% high and 13% for 53 coordination numbers. No formation energy or thermal conductivity was compared.", "properties": {"density": {"bar": "met", "least_change_taken_as_resolved": "12%"}, "Young's modulus": {"bar": "missed, with an error in a change of 21% (23% among films), against a bar of 11% and 64% for predicting no change", "least_change_taken_as_resolved": "26%"}, "refractive index": {"bar": "missed, with an error in a change of 4.1% among films, against a bar of 3.5% and 19% for predicting no change", "least_change_taken_as_resolved": "7%"}, "dielectric constant κ": {"bar": "missed, with an error in a change of 37% (45% among films), against a bar of 15% and 90% for predicting no change", "least_change_taken_as_resolved": "57%"}, "Tauc gap": {"bar": "missed, with an error in a change of 23%, against a bar of 9% and 39% for predicting no change", "least_change_taken_as_resolved": "26%"}, "mean bond length": {"bar": "missed, with an error in a change of 2.7% among films, against a bar of 2% and 22% for predicting no change", "least_change_taken_as_resolved": "4%"}, "mean coordination number": {"bar": "missed, with an error in a change of 13% (15% among films), against a bar of 10% and 69% for predicting no change", "least_change_taken_as_resolved": "17%"}}}, "atoms_in_the_cell": {"Al": 11, "Hf": 11, "N": 15, "O": 44, "Sc": 12, "Sr": 10}, "density_g_per_cm3": 5.413, "youngs_modulus_gpa": 120.429, "mean_coordination": 5.523, "mean_bond_length_angstrom": 2.234, "formation_energy_ev_per_atom": -2.974, "static_dielectric_constant": 15.431, "refractive_index": 2.064, "tauc_gap_ev": 4.028, "bulk_modulus_gpa": 89.797, "shear_modulus_gpa": 47.172, "electronic_dielectric_constant": 4.084, "hse06_gap_between_levels_at_gamma_ev": 4.134, "failures": [], "structure_from_the_learned_potential": {"cubic_cell_side_angstrom": 11.205, "positions_angstrom": {"Al": [[10.51, 8.518, 3.538], [4.009, 7.391, 5.838], [1.002, 7.235, 5.657], [0.436, 9.783, 10.286], [9.485, 9.506, 8.957], [8.3, 9.96, 4.964], [9.195, 6.652, 7.026], [9.644, 3.749, 8.641], [1.478, 2.079, 5.458], [1.296, 4.3, 10.57], [4.539, 0.392, 9.384]], "Hf": [[2.044, 0.906, 0.691], [4.134, 9.441, 0.492], [7.456, 4.92, 9.934], [6.201, 7.041, 1.001], [1.344, 5.338, 7.859], [4.04, 1.351, 3.002], [8.872, 3.219, 1.034], [8.996, 5.564, 3.153], [6.185, 4.247, 2.623], [6.429, 6.805, 4.634], [2.497, 6.888, 10.487]], "N": [[4.814, 11.137, 4.435], [6.036, 9.072, 1.228], [8.695, 5.284, 8.239], [5.781, 2.232, 2.614], [7.159, 6.467, 2.718], [5.122, 5.133, 4.194], [2.696, 4.863, 9.396], [8.157, 3.731, 3.07], [3.573, 10.891, 1.743], [2.562, 6.364, 6.336], [11.12, 10.291, 8.481], [1.356, 3.682, 6.454], [7.422, 6.791, 10.664], [8.817, 3.03, 10.128], [1.313, 5.72, 0.569]], "O": [[9.673, 0.151, 5.173], [9.977, 4.815, 1.385], [4.954, 5.317, 1.323], [6.731, 8.831, 4.808], [8.178, 10.569, 9.543], [4.387, 4.091, 6.767], [7.504, 10.656, 6.437], [10.133, 8.904, 10.561], [0.047, 4.313, 9.213], [3.002, 2.425, 4.56], [5.516, 6.741, 6.604], [8.253, 6.126, 5.428], [9.879, 2.743, 7.188], [7.179, 2.057, 7.826], [9.629, 8.748, 5.035], [5.783, 4.565, 9.073], [4.147, 7.26, 9.304], [10.815, 5.147, 3.965], [0.911, 7.738, 3.905], [4.636, 0.152, 7.648], [7.705, 10.706, 3.364], [3.724, 7.513, 1.011], [7.345, 2.227, 5.25], [10.038, 7.278, 2.368], [1.069, 2.703, 0.001], [10.925, 6.242, 6.533], [3.953, 9.023, 6.345], [0.408, 0.086, 11.118], [1.054, 7.04, 9.038], [2.281, 5.307, 3.433], [7.05, 4.015, 0.597], [1.256, 0.919, 2.633], [0.007, 2.394, 4.468], [10.597, 10.005, 2.698], [1.159, 8.886, 6.17], [2.957, 0.94, 9.976], [9.208, 1.409, 1.936], [3.169, 2.466, 1.522], [1.35, 0.482, 6.14], [4.691, 9.919, 9.865], [8.919, 8.163, 7.927], [4.387, 7.751, 4.07], [2.014, 8.988, 10.661], [5.736, 1.36, 10.207]], "Sc": [[8.451, 1.288, 6.508], [5.875, 9.82, 3.179], [10.728, 3.953, 5.625], [5.484, 10.232, 6.142], [7.531, 1.614, 3.402], [3.174, 4.497, 5.27], [7.551, 1.333, 9.556], [11.073, 10.303, 6.433], [10.61, 0.665, 3.302], [3.836, 6.242, 2.755], [4.343, 5.56, 8.186], [0.633, 6.215, 2.485]], "Sr": [[8.714, 10.094, 1.002], [5.017, 1.929, 6.193], [2.506, 9.905, 4.263], [6.915, 4.284, 6.639], [10.176, 6.567, 10.621], [4.546, 3.317, 10.951], [1.132, 3.371, 2.456], [6.465, 8.434, 8.946], [2.59, 9.281, 8.187], [0.763, 1.536, 8.873]]}}, "structure_relaxed_by_dft": {"cubic_cell_side_angstrom": 11.208, "positions_angstrom": {"Al": [[10.52, 8.52, 3.587], [4.019, 7.401, 5.844], [1.018, 7.238, 5.718], [0.444, 9.802, 10.31], [9.491, 9.528, 8.978], [8.276, 9.978, 4.969], [9.202, 6.648, 7.055], [9.637, 3.754, 8.626], [1.46, 2.083, 5.434], [1.281, 4.303, 10.582], [4.509, 0.388, 9.379]], "Hf": [[2.064, 0.886, 0.718], [4.134, 9.431, 0.478], [7.462, 4.907, 9.968], [6.18, 7.035, 1.0], [1.354, 5.311, 7.861], [4.051, 1.348, 3.02], [8.877, 3.142, 0.979], [9.02, 5.55, 2.97], [6.197, 4.206, 2.617], [6.477, 6.814, 4.649], [2.507, 6.871, 10.49]], "N": [[4.798, 11.146, 4.446], [6.036, 9.065, 1.229], [8.711, 5.306, 8.297], [5.807, 2.2, 2.636], [7.159, 6.465, 2.716], [5.142, 5.124, 4.195], [2.7, 4.87, 9.417], [8.193, 3.697, 3.002], [3.603, 10.88, 1.75], [2.583, 6.359, 6.367], [11.111, 10.344, 8.499], [1.349, 3.683, 6.434], [7.42, 6.785, 10.684], [8.838, 2.961, 10.088], [1.305, 5.71, 0.588]], "O": [[9.624, 0.183, 5.164], [9.861, 4.848, 1.206], [4.977, 5.285, 1.322], [6.728, 8.846, 4.817], [8.156, 10.558, 9.557], [4.393, 4.094, 6.785], [7.488, 10.668, 6.447], [10.145, 8.926, 10.573], [0.054, 4.278, 9.203], [2.999, 2.443, 4.547], [5.514, 6.741, 6.609], [8.246, 6.144, 5.506], [9.828, 2.819, 7.128], [7.142, 2.034, 7.823], [9.625, 8.79, 5.067], [5.793, 4.606, 9.075], [4.149, 7.284, 9.312], [10.813, 5.138, 3.857], [0.911, 7.748, 3.977], [4.597, 0.153, 7.643], [7.694, 10.682, 3.357], [3.752, 7.489, 1.015], [7.348, 2.257, 5.242], [10.081, 7.322, 2.359], [1.068, 2.706, 0.024], [10.933, 6.21, 6.53], [3.941, 9.029, 6.344], [0.396, 0.088, 11.167], [1.06, 7.032, 9.035], [2.302, 5.341, 3.463], [7.032, 3.904, 0.559], [1.303, 0.93, 2.661], [11.207, 2.432, 4.438], [10.681, 10.015, 2.774], [1.136, 8.883, 6.244], [2.914, 0.886, 9.973], [9.238, 1.363, 1.937], [3.194, 2.451, 1.509], [1.29, 0.431, 5.968], [4.709, 9.929, 9.859], [8.959, 8.168, 7.958], [4.422, 7.744, 4.083], [2.015, 8.985, 10.682], [5.687, 1.382, 10.189]], "Sc": [[8.444, 1.314, 6.505], [5.845, 9.822, 3.169], [10.713, 3.999, 5.579], [5.472, 10.233, 6.145], [7.565, 1.598, 3.408], [3.194, 4.492, 5.272], [7.51, 1.31, 9.554], [11.03, 10.285, 6.434], [10.648, 0.682, 3.331], [3.882, 6.228, 2.781], [4.351, 5.587, 8.175], [0.69, 6.284, 2.509]], "Sr": [[8.764, 10.078, 1.046], [5.04, 1.932, 6.213], [2.452, 9.944, 4.287], [6.918, 4.299, 6.665], [10.18, 6.594, 10.543], [4.525, 3.337, 10.93], [1.187, 3.392, 2.458], [6.486, 8.455, 8.956], [2.602, 9.33, 8.201], [0.689, 1.55, 8.978]]}}, "run_times": ["melt and quench on the learned potential PET-MAD-S 1.6 (with VASP's single points, to correct its pressure), 6 runs (99 to 103 atoms): 6,937 to 10,936 s each on 4 vCPUs (AMD EPYC).", "r²SCAN+rVV10 relaxation in VASP, 6 runs (99 to 103 atoms): 539 to 1,393 s each on 16 vCPUs (AMD EPYC, Intel Xeon).", "r²SCAN response to a field in VASP, 4 runs (99 to 103 atoms): 1,014 to 4,088 s each on 16 vCPUs (AMD EPYC, Intel Xeon).", "r²SCAN+rVV10 force constants in VASP, 4 runs (99 to 103 atoms): 570 to 2,225 s each on 16 vCPUs (AMD EPYC).", "r²SCAN+rVV10 elastic constants in VASP, 6 runs (99 to 103 atoms): 1,191 to 1,968 s each on 16 vCPUs (AMD EPYC, Intel Xeon).", "HSE06 levels in VASP, 4 runs (99 to 103 atoms): 224 to 359 s each on 16 vCPUs (AMD EPYC, Intel Xeon).", "r²SCAN optical spectrum in VASP, 4 runs (99 to 103 atoms): 589 to 909 s each on 16 vCPUs (AMD EPYC, Intel Xeon)."]}